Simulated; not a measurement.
{"formula": "TaBe3", "space_group": "R-3m", "property": "shifts of the vibrations at Γ with pressure", "method": {"name": "harmonic modes at Γ, from force constants by perturbation theory in r²SCAN, in cells with 2% less and more volume, with the shape and atoms relaxed", "program": "The DFT code, with our own scripts for the modes and their slopes", "known_error": "In our only test on a metal, Sb, the slope was nearly twice the measured one, while in 14 insulators without moments, half of 62 measured slopes, all under 10 cm⁻¹ per GPa, were met within 0.4."}, "notes": ["A Grüneisen parameter is −d ln ν/d ln V, and a slope is that times the frequency over the bulk modulus, both at zero pressure and 0 K.", "In our tests, two codes' Grüneisen parameters differed by up to 0.15 for lines above 170 cm⁻¹, and mostly by up to 0.4 for those from 90 to 150, and none under 90 was compared. For a line near 90 cm⁻¹ that pressure softens fast, they were −5.9 and −4.4.", "In our tests on 20 non-magnetic metals in r²SCAN, 1.5 times the k-points along each axis changed the highest line's Grüneisen parameter by 3% or less in 18, and by 10 and 14% in the other two.", "The k-points can move a metal's low modes far: in our tests a denser mesh raised one by half in one metal, and made a large imaginary one real in another.", "The values leave out spin–orbit coupling."], "caution": "Some of these results are doubtful; see the notes after them.", "structure": {"cell": {"a": 4.546, "c": 20.87}, "sites": [["Ta", "3a", 0, 0, 0], ["Ta", "6c", 0, 0, 0.1401], ["Be", "3b", 0, 0, 0.5], ["Be", "6c", 0, 0, 0.3345], ["Be", "18h", 0.1635, 0.8365, 0.2521]], "relaxed_in": "r²SCAN", "starting_structure": "a calculated one from the Materials Project"}, "values": {"highest_mode_slope_cm-1_per_GPa": 5.7, "highest_mode_gruneisen_parameter": 1.35, "least_gruneisen_parameter_of_modes_from_50_cm-1": 1.01, "modes": [{"frequency_cm-1": 132, "symmetry": "Eu", "allowed_in": "infrared", "gruneisen_parameter": 1.4, "slope_cm-1_per_GPa": 1.1, "kinetic_energy_and_motion": "Ta 99%"}, {"frequency_cm-1": 165, "symmetry": "A2u", "allowed_in": "infrared", "gruneisen_parameter": 2.0, "slope_cm-1_per_GPa": 2.0, "kinetic_energy_and_motion": "Ta 99%"}, {"frequency_cm-1": 171, "symmetry": "Eg", "allowed_in": "Raman", "gruneisen_parameter": 1.4, "slope_cm-1_per_GPa": 1.4, "kinetic_energy_and_motion": "Ta 98%"}, {"frequency_cm-1": 180, "symmetry": "A1g", "allowed_in": "Raman", "gruneisen_parameter": 1.08, "slope_cm-1_per_GPa": 1.1, "kinetic_energy_and_motion": "Ta 100%"}, {"frequency_cm-1": 306, "symmetry": "A2u", "allowed_in": "infrared", "gruneisen_parameter": 1.16, "slope_cm-1_per_GPa": 2.1, "kinetic_energy_and_motion": "Be 86%"}, {"frequency_cm-1": 353, "symmetry": "Eg", "allowed_in": "Raman", "gruneisen_parameter": 1.41, "slope_cm-1_per_GPa": 2.9, "kinetic_energy_and_motion": "Be 100%"}, {"frequency_cm-1": 358, "symmetry": "Eu", "allowed_in": "infrared", "gruneisen_parameter": 1.34, "slope_cm-1_per_GPa": 2.8, "kinetic_energy_and_motion": "Be 87%"}, {"frequency_cm-1": 452, "symmetry": "Eg", "allowed_in": "Raman", "gruneisen_parameter": 1.19, "slope_cm-1_per_GPa": 3.2, "kinetic_energy_and_motion": "Be 98%"}, {"frequency_cm-1": 481, "symmetry": "A1u", "allowed_in": "neither Raman nor infrared", "gruneisen_parameter": 1.28, "slope_cm-1_per_GPa": 3.6, "kinetic_energy_and_motion": "Be 100%"}, {"frequency_cm-1": 482, "symmetry": "A2g", "allowed_in": "neither Raman nor infrared", "gruneisen_parameter": 1.35, "slope_cm-1_per_GPa": 3.8, "kinetic_energy_and_motion": "Be 100%"}, {"frequency_cm-1": 484, "symmetry": "Eu", "allowed_in": "infrared", "gruneisen_parameter": 1.35, "slope_cm-1_per_GPa": 3.9, "kinetic_energy_and_motion": "Be 99%"}, {"frequency_cm-1": 512, "symmetry": "A1g", "allowed_in": "Raman", "gruneisen_parameter": 1.32, "slope_cm-1_per_GPa": 4.0, "kinetic_energy_and_motion": "Be 100%"}, {"frequency_cm-1": 523, "symmetry": "Eu", "allowed_in": "infrared", "gruneisen_parameter": 1.32, "slope_cm-1_per_GPa": 4.0, "kinetic_energy_and_motion": "Be 99%"}, {"frequency_cm-1": 532, "symmetry": "A1g", "allowed_in": "Raman", "gruneisen_parameter": 1.01, "slope_cm-1_per_GPa": 3.2, "kinetic_energy_and_motion": "Be 100%"}, {"frequency_cm-1": 532, "symmetry": "A2u", "allowed_in": "infrared", "gruneisen_parameter": 1.01, "slope_cm-1_per_GPa": 3.2, "kinetic_energy_and_motion": "Be 100%"}, {"frequency_cm-1": 562, "symmetry": "Eg", "allowed_in": "Raman", "gruneisen_parameter": 1.27, "slope_cm-1_per_GPa": 4.2, "kinetic_energy_and_motion": "Be 100%"}, {"frequency_cm-1": 568, "symmetry": "Eu", "allowed_in": "infrared", "gruneisen_parameter": 1.28, "slope_cm-1_per_GPa": 4.3, "kinetic_energy_and_motion": "Be 100%"}, {"frequency_cm-1": 613, "symmetry": "Eg", "allowed_in": "Raman", "gruneisen_parameter": 1.3, "slope_cm-1_per_GPa": 4.7, "kinetic_energy_and_motion": "Be 100%"}, {"frequency_cm-1": 616, "symmetry": "Eu", "allowed_in": "infrared", "gruneisen_parameter": 1.16, "slope_cm-1_per_GPa": 4.2, "kinetic_energy_and_motion": "Be 100%"}, {"frequency_cm-1": 655, "symmetry": "A2u", "allowed_in": "infrared", "gruneisen_parameter": 1.25, "slope_cm-1_per_GPa": 4.8, "kinetic_energy_and_motion": "Be 100%"}, {"frequency_cm-1": 722, "symmetry": "A2u", "allowed_in": "infrared", "gruneisen_parameter": 1.27, "slope_cm-1_per_GPa": 5.4, "kinetic_energy_and_motion": "Be 100%"}, {"frequency_cm-1": 724, "symmetry": "A1g", "allowed_in": "Raman", "gruneisen_parameter": 1.35, "slope_cm-1_per_GPa": 5.7, "kinetic_energy_and_motion": "Be 100%"}], "bulk_modulus_GPa": 170, "percent_change_of_axes_for_1_percent_of_volume": {"a": 0.34, "c": 0.33}}, "ground_state": {"method": "r²SCAN", "program": "dft", "energy_above_hull_meV_per_atom": 0, "magnetic_order": "none"}, "notes_on_the_results": {"notes": ["If it's really a metal, free electrons largely hide the infrared lines.", "A separate calculation of its harmonic spectrum, by frozen waves, found no imaginary mode at its own wavevectors."]}, "run_times": {"this_property": ["r²SCAN relaxation in a fixed cell, 5 runs (12 atoms, 864 k-points): from 4 s (1 step) to 15 s (3 steps) on 16 vCPUs, summing to 40 s.", "r²SCAN DFPT Γ-point phonons with their ground state, 3 runs (12 atoms, 864 k-points): 3.4 to 9.2 min each on 16 vCPUs, summing to 18 min.", "Together these used 4.9 vCPU-hours."]}}